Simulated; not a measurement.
{"formula": "TlCl", "space_group": "Pm-3m", "property": "the gap's shift by zero-point motion and by warming, and its slope", "method": {"name": "the gap with temperature, starting from the crystal as relaxed in r²SCAN+rVV10", "program": "VASP 6.6.1; our DFT code; the learned potential PET-OMAD", "settings": {"functional": "r2SCAN"}, "run_in": "r²SCAN", "in_general": "Second-order perturbation theory (Allen, Heine and Cardona, non-adiabatic) shifts the ground state's band edges by PBEsol's or r²SCAN's harmonic phonons, corrected for long polar waves. Thermal expansion comes from a learned potential, which relaxes the crystal itself, and its effect from the ground state's method. Anharmonicity, spin–orbit coupling and excitons are omitted. PBE's zero-point shifts mostly lie within 25% of measured ones (Miglio and others, 2020), and slopes are usually too gentle. A run that names no functional takes r²SCAN where the tool allows that for the crystal, and otherwise PBEsol. In our tests on 15 crystals, r²SCAN's zero-point shifts were 40% over measured ones at the median. PBEsol's shifts are ABINIT's or Quantum ESPRESSO 7.5's, with our own pseudopotentials. r²SCAN's are VASP's, from displaced supercells. Our scripts join the sums and work out α, the expansion, supercells' force constants and, outside ABINIT, the longest waves."}, "values": {"zero-point_shift_of_the_gap_with_r²SCAN's_phonons_in_meV": null, "shift_of_the_gap_at_300_K_from_the_static_crystal's_with_r²SCAN's_phonons_in_meV": null, "change_of_the_gap_with_temperature_near_300_K_with_r²SCAN's_phonons_in_meV/K": null, "change_of_the_gap_with_temperature_near_300_K_at_a_fixed_lattice_with_r²SCAN's_phonons_in_meV/K": -0.577, "zero-point_shift_of_the_gap_at_a_fixed_lattice_with_r²SCAN's_phonons_in_meV": -122, "shift_of_the_gap_at_300_K_at_a_fixed_lattice_with_r²SCAN's_phonons_in_meV": -241, "band_gap_at_300_K_with_r²SCAN's_phonons_in_eV": null, "Fröhlich_coupling_α_of_the_more_strongly_coupled_carrier_with_r²SCAN's_phonons": 2.9}, "structure": {"cell": {"a": 3.794}, "sites": [["Tl", "1a", 0, 0, 0], ["Cl", "1b", 0.5, 0.5, 0.5]], "relaxed_in": "r²SCAN+rVV10", "starting_structure": "a measured one from the Crystallography Open Database"}, "notes_on_the_results": {"notes": ["The gap with temperature, by the non-adiabatic theory of Allen, Heine and Cardona in VASP, with r²SCAN's electrons and harmonic phonons in the ground state's own cell. Between the ground state's band edges this calculation has a gap of 2.43 eV.", "At a fixed lattice, zero-point motion moves the valence edge (at X) by +72 meV and the conduction edge (at X) by −50, and so the gap by −122. At 300 K these are +176, −64 and −241 meV.", "For comparison, the long-range field of polar phonons alone would bind a hole by 60 meV (α = 2.9, with ⟨√m⟩² = 0.44 electron masses), and an electron by 45 meV (α = 2.2, with ⟨√m⟩² = 0.25 electron masses). That is Fröhlich's αħω, with ε∞ = 5.1, ε₀ = 39.4 and a mean polar phonon of 21 meV. The Born charges and ε∞ are by perturbation theory in our DFT code, with r²SCAN.", "The phonons' mean energy is 10 meV. The atoms' root mean square displacements along one axis at 0 and 300 K are, in pm: Cl 6.7 and 14.9; Tl 5.0 and 19.6.", "The thermal expansion is left out, since in the learned potential PET-OMAD, which relaxes the structure in place of DFT, some modes change so steeply with strain that the approximation fails by 300 K, as it does near a soft mode or in a very anharmonic crystal. Taken at face value it gives a mean linear coefficient of 371 × 10⁻⁶/K.", "Without the expansion there are no totals. At a fixed lattice, the gap changes by −0.577 meV/K near 300 K.", "The phonons were calculated in one supercell, of 54 atoms and with one wave vector for its electrons, and interpolated to a mesh of 32×32×32, with a correction for longer polar waves. Halving that mesh moves the shifts at 0 and 300 K by 28 and 5 meV, and the slope by 0.16 meV/K, so they are rough. The sum's broadening, of 20 meV, makes the polar phonons' part of the slope a tenth or two too steep. Tl moves so far that anharmonicity, which is left out, probably matters at 300 K. Spin–orbit coupling is left out, which with Tl can change an edge and its shift."]}, "run_times": {"this_calculation": ["Our DFT code, r²SCAN single point (2 atoms, 256 k-points): 1 s on 4 vCPUs (Intel Xeon).", "Our DFT code, r²SCAN DFPT permittivity and Born charges with their ground state (2 atoms, 256 k-points, 256-point k-mesh for the field's response in a reduced basis): 18 s on 4 vCPUs (AMD EPYC).", "The learned potential PET-OMAD, relaxation, and quasi-harmonic phonons in supercells (2-atom unit cell): 24 s on 4 vCPUs (AMD EPYC)."]}}